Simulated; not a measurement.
{"material": "In₀.₃₇₅Al₀.₄₃₇₅Ga₀.₁₈₇₅N/In₀.₁₈₇₅Al₀.₈₁₂₅N on In₀.₁₈₇₅Ga₀.₈₁₂₅N(0001)", "family": "junctions of wurtzite nitrides and oxides", "design": {"substrate": "In0.1875Ga0.8125N", "face": "0001", "first": "In0.375Al0.4375Ga0.1875N", "second": "In0.1875Al0.8125N"}, "junction": "In₀.₃₇₅Al₀.₄₃₇₅Ga₀.₁₈₇₅N/In₀.₁₈₇₅Al₀.₈₁₂₅N on In₀.₁₈₇₅Ga₀.₈₁₂₅N(0001)", "substrate": "In0.1875Ga0.8125N", "face": "0001", "method": "VASP 6.6.1, with our DFT code for larger cells. Each layer is strained to the substrate's lattice and relaxed in r²SCAN+rVV10. Its band edges are HSE06's, plus the shift that spin–orbit coupling gives the valence edge in r²SCAN. A superlattice of the two, relaxed in r²SCAN, lines them up. An alloy's conduction edge is the centre of its lowest unfolded valley. For both layers, our DFT code then relaxed the small cell and several random ones of 256 atoms in r²SCAN+rVV10, under the same strain, and calculated their levels in HSE06. The random cells' mean edges take the place of the small cell's. They are lined up with that cell by the mean potential at their atoms. The two programs' energies are matched at the small cell's highest filled and lowest empty levels, and our DFT code's unfolded weights are scaled to match VASP's in the small cell. The superlattice, the spin–orbit shift and the structures that are shown are the small cell's.", "check_against_measurements": {"summary": "Against ten measured wurtzite junctions, all with GaN or ZnO as one side, changes in the barrier for holes were worse than predicting none. That comes from ScAlN on GaN, which missed a second-hand value (Jin et al., 2020, as quoted by Lonergan et al., 2026) by 0.79 eV. Our DFT code gives the same barrier within 0.01, and the cause is unchecked. Scandium was left out of these rules after that was seen. The other nine missed by 0.07 on average, where their measured barriers average only 0.11 and none is over 0.25, so they miss the bar too. Of four barriers for electrons, two came out at about half the measured value, and one at over twice it. Larger barriers are unchecked, and the gaps weren't scored.", "properties": {"barrier for electrons": {"bar": "missed, with only four measured junctions against the six needed, which were 0.18 eV off on barriers that average 0.33", "least_change_taken_as_resolved": "0.35 eV"}, "barrier for holes": {"bar": "missed, with an error in a change of 0.25 eV, or 0.09 without one junction with scandium, where predicting no change has 0.17 and the bar is half of that", "least_change_taken_as_resolved": "0.35 eV"}}, "failed": {"barrier for holes, counting one junction with scandium, which was then left out of the family": "an error in a change of 0.25 eV, against a bar of 0.09 and 0.17 for predicting no change"}}, "limits": "The atoms are at rest and the interfaces abrupt. Each layer is taken as coherent and uniform, whether or not it could be grown so. This method's gaps are mostly too small, by up to about 0.3 eV in cubic III–V compounds, 0.5 in cubic II–VI ones and 0.9 in ZnO, so it can close a narrow gap that is really open. On this polar face the layers' polarisation gives them fields. The barriers are the steps at the interfaces, without those. In both layers, the small cell lines indium up in a chain, which tends to lift and split its top valence levels. That is why the edges are from larger cells. The splitting and the structures that are shown, the superlattice's too, have the chain, and aren't the random alloy's. The random cells' standard errors are only from the scatter between them, and their edges aren't known to have converged with their size. In the first layer, the highest level of some random cells is a tail state with little of Γ's weight, and their band itself lies lower. The line-up is the mean over two cuts of the alloy's cell, of which the first is shown. The check against measurements was made without the larger cells, so it doesn't test that step.", "definition": "A barrier is the step in energy that a carrier meets in passing from the first layer into the second, as the mean of the superlattice's two interfaces. For electrons it is the second layer's conduction edge less the first's, and for holes the first layer's valence edge less the second's.", "barriers_eV": {"HSE06": {"electrons": 0.839, "holes": 0.207}, "HSE06 with spin–orbit coupling": {"electrons": 0.839, "holes": 0.208}}, "alignment_as_calculated": "of type I, with both carriers in the first layer, though its smaller barrier is near enough to zero for the method's error to change the type", "fields_along_0001_in_the_superlattices_layers_MV_per_cm": [-4.4, 7.2], "first_layer": {"material": "In0.375Al0.4375Ga0.1875N", "cell": "one special quasirandom structure of 32 atoms, and 12 random cells of 256 for its edges", "unstrained_a_by_Vegards_law_A": 3.282, "mean_strain_in_plane_percent": -0.98, "strain_along_growth_axis_percent": 1.18, "mean_tensile_stress_in_plane_GPa": -2.7, "mean_bond_lengths_A": {"Al–N": 1.916, "Ga–N": 1.966, "In–N": 2.116}, "band_gap_eV": {"HSE06": 2.631, "HSE06 with spin–orbit coupling": 2.633}, "standard_errors_of_the_random_cells_mean_eV": {"valence_edge": 0.021, "conduction_edge": 0.005, "gap": 0.025}, "small_cells_HSE06_valleys_above_its_own_conduction_edge_eV": {"Γ": [0.0], "U": [2.32, 2.28, 2.3], "K": [3.12], "M": [3.26, 3.24, 3.19]}, "small_cells_r2SCAN_splitting_of_top_two_valence_bands_by_strain_and_its_low_symmetry_eV": 0.036, "small_cells_own_highest_level_above_the_valence_edge_eV": 0.176, "structure_before_relaxing": {"cell_A": [[6.5, 0.0, 0.0], [-3.25, 5.629, 0.0], [0.0, 0.0, 10.638]], "symbols": ["Al", "N", "In", "N", "Al", "N", "In", "N", "Al", "N", "In", "N", "Ga", "N", "In", "N", "Ga", "N", "In", "N", "Al", "N", "Al", "N", "In", "N", "Ga", "N", "Al", "N", "Al", "N"], "positions_A": [[-0.0, 1.876, 1.33], [-0.0, 1.876, 3.324], [1.625, 0.938, 3.989], [1.625, 0.938, 0.665], [-0.0, 1.876, 6.649], [-0.0, 1.876, 8.644], [1.625, 0.938, 9.309], [1.625, 0.938, 5.984], [-1.625, 4.691, 1.33], [-1.625, 4.691, 3.324], [-0.0, 3.753, 3.989], [-0.0, 3.753, 0.665], [-1.625, 4.691, 6.649], [-1.625, 4.691, 8.644], [-0.0, 3.753, 9.309], [-0.0, 3.753, 5.984], [3.25, 1.876, 1.33], [3.25, 1.876, 3.324], [4.875, 0.938, 3.989], [4.875, 0.938, 0.665], [3.25, 1.876, 6.649], [3.25, 1.876, 8.644], [4.875, 0.938, 9.309], [4.875, 0.938, 5.984], [1.625, 4.691, 1.33], [1.625, 4.691, 3.324], [3.25, 3.753, 3.989], [3.25, 3.753, 0.665], [1.625, 4.691, 6.649], [1.625, 4.691, 8.644], [3.25, 3.753, 9.309], [3.25, 3.753, 5.984]]}, "structure_after_relaxing": {"cell_A": [[6.5, 0.0, 0.0], [-3.25, 5.629, 0.0], [0.0, 0.0, 10.701]], "symbols": ["Al", "N", "In", "N", "Al", "N", "In", "N", "Al", "N", "In", "N", "Ga", "N", "In", "N", "Ga", "N", "In", "N", "Al", "N", "Al", "N", "In", "N", "Ga", "N", "Al", "N", "Al", "N"], "positions_A": [[-0.034, 1.876, 1.284], [-0.042, 1.857, 3.135], [1.613, 0.942, 3.999], [1.594, 0.911, 0.829], [-0.004, 1.862, 6.762], [-0.109, 1.795, 8.604], [1.641, 0.939, 9.381], [1.638, 0.991, 6.192], [-1.658, 4.657, 1.321], [-1.752, 4.619, 3.217], [-0.04, 3.725, 4.065], [-0.127, 3.693, 0.778], [-1.647, 4.681, 6.709], [-1.759, 4.624, 8.613], [-0.003, 3.752, 9.342], [0.051, 3.727, 6.238], [3.285, 1.914, 1.261], [3.252, 2.0, 3.216], [4.851, 0.959, 4.096], [4.908, 1.068, 0.508], [3.271, 1.896, 6.752], [3.373, 1.956, 8.648], [4.887, 0.962, 9.286], [4.875, 0.938, 6.237], [1.665, 4.708, 1.295], [1.71, 4.632, 3.409], [3.25, 3.738, 4.043], [3.384, 3.727, 0.506], [1.665, 4.692, 6.754], [1.767, 4.76, 8.673], [3.274, 3.747, 9.305], [3.221, 3.718, 6.05]]}}, "second_layer": {"material": "In0.1875Al0.8125N", "cell": "one special quasirandom structure of 32 atoms, and 6 random cells of 256 for its edges", "unstrained_a_by_Vegards_law_A": 3.184, "mean_strain_in_plane_percent": 2.07, "strain_along_growth_axis_percent": -0.94, "mean_tensile_stress_in_plane_GPa": 8.6, "mean_bond_lengths_A": {"Al–N": 1.928, "In–N": 2.12}, "band_gap_eV": {"HSE06": 3.677, "HSE06 with spin–orbit coupling": 3.68}, "standard_errors_of_the_random_cells_mean_eV": {"valence_edge": 0.012, "conduction_edge": 0.004, "gap": 0.014}, "small_cells_HSE06_valleys_above_its_own_conduction_edge_eV": {"Γ": [0.0], "U": [1.82, 1.87, 1.82], "K": [2.46], "M": [2.47, 2.53, 2.47]}, "small_cells_r2SCAN_splitting_of_top_two_valence_bands_by_strain_and_its_low_symmetry_eV": 0.124, "small_cells_own_highest_level_above_the_valence_edge_eV": 0.059, "structure_before_relaxing": {"cell_A": [[6.5, 0.0, 0.0], [-3.25, 5.629, 0.0], [0.0, 0.0, 10.095]], "symbols": ["In", "N", "Al", "N", "Al", "N", "Al", "N", "Al", "N", "Al", "N", "Al", "N", "Al", "N", "In", "N", "Al", "N", "Al", "N", "Al", "N", "Al", "N", "In", "N", "Al", "N", "Al", "N"], "positions_A": [[-0.0, 1.876, 1.262], [-0.0, 1.876, 3.155], [1.625, 0.938, 3.786], [1.625, 0.938, 0.631], [-0.0, 1.876, 6.309], [-0.0, 1.876, 8.202], [1.625, 0.938, 8.833], [1.625, 0.938, 5.678], [-1.625, 4.691, 1.262], [-1.625, 4.691, 3.155], [-0.0, 3.753, 3.786], [-0.0, 3.753, 0.631], [-1.625, 4.691, 6.309], [-1.625, 4.691, 8.202], [-0.0, 3.753, 8.833], [-0.0, 3.753, 5.678], [3.25, 1.876, 1.262], [3.25, 1.876, 3.155], [4.875, 0.938, 3.786], [4.875, 0.938, 0.631], [3.25, 1.876, 6.309], [3.25, 1.876, 8.202], [4.875, 0.938, 8.833], [4.875, 0.938, 5.678], [1.625, 4.691, 1.262], [1.625, 4.691, 3.155], [3.25, 3.753, 3.786], [3.25, 3.753, 0.631], [1.625, 4.691, 6.309], [1.625, 4.691, 8.202], [3.25, 3.753, 8.833], [3.25, 3.753, 5.678]]}, "structure_after_relaxing": {"cell_A": [[6.5, 0.0, 0.0], [-3.25, 5.629, 0.0], [0.0, 0.0, 10.124]], "symbols": ["In", "N", "Al", "N", "Al", "N", "Al", "N", "Al", "N", "Al", "N", "Al", "N", "Al", "N", "In", "N", "Al", "N", "Al", "N", "Al", "N", "Al", "N", "In", "N", "Al", "N", "Al", "N"], "positions_A": [[-0.0, 1.877, 1.251], [-0.0, 1.875, 3.422], [1.64, 0.912, 3.873], [1.608, 0.79, 0.479], [-0.0, 1.882, 6.292], [-0.0, 1.891, 8.211], [1.617, 0.918, 8.744], [1.627, 0.915, 5.786], [-1.603, 4.713, 1.179], [-1.49, 4.78, 3.114], [0.0, 3.794, 3.809], [0.0, 3.888, 0.566], [-1.613, 4.683, 6.357], [-1.614, 4.678, 8.233], [0.0, 3.768, 8.79], [-0.0, 3.772, 5.732], [3.25, 1.855, 1.196], [3.25, 1.725, 3.347], [4.86, 0.912, 3.873], [4.892, 0.79, 0.479], [3.25, 1.863, 6.353], [3.25, 1.876, 8.26], [4.883, 0.918, 8.744], [4.873, 0.915, 5.786], [1.603, 4.713, 1.179], [1.49, 4.78, 3.114], [3.25, 3.791, 3.788], [3.25, 3.904, 0.603], [1.613, 4.683, 6.357], [1.614, 4.678, 8.233], [3.25, 3.776, 8.785], [3.25, 3.753, 5.93]]}}, "superlattice_before_relaxing": {"cell_A": [[6.5, 0.0, 0.0], [-3.25, 5.629, 0.0], [0.0, 0.0, 31.237]], "symbols": ["Al", "N", "In", "N", "Al", "N", "In", "N", "Al", "N", "In", "N", "Ga", "N", "In", "N", "Ga", "N", "In", "N", "Al", "N", "Al", "N", "In", "N", "Ga", "N", "Al", "N", "Al", "N", "Al", "N", "In", "N", "Al", "N", "In", "N", "Ga", "N", "In", "N", "In", "N", "Ga", "N", "In", "N", "Al", "N", "Al", "N", "Al", "N", "Al", "N", "Al", "N", "Al", "N", "Al", "N", "In", "N", "Al", "N", "Al", "N", "Al", "N", "Al", "N", "In", "N", "Al", "N", "Al", "N", "In", "N", "Al", "N", "Al", "N", "Al", "N", "In", "N", "Al", "N", "Al", "N", "In", "N"], "positions_A": [[-0.034, 1.876, 1.284], [-0.042, 1.857, 3.135], [1.613, 0.942, 3.999], [1.594, 0.911, 0.829], [-0.004, 1.862, 6.762], [-0.109, 1.795, 8.604], [1.641, 0.939, 9.381], [1.638, 0.991, 6.192], [-1.658, 4.657, 1.321], [-1.752, 4.619, 3.217], [-0.04, 3.725, 4.065], [-0.127, 3.693, 0.778], [-1.647, 4.681, 6.709], [-1.759, 4.624, 8.613], [-0.003, 3.752, 9.342], [0.051, 3.727, 6.238], [3.285, 1.914, 1.261], [3.252, 2.0, 3.216], [4.851, 0.959, 4.096], [4.908, 1.068, 0.508], [3.271, 1.896, 6.752], [3.373, 1.956, 8.648], [4.887, 0.962, 9.286], [4.875, 0.938, 6.237], [1.665, 4.708, 1.295], [1.71, 4.632, 3.409], [3.25, 3.738, 4.043], [3.384, 3.727, 0.506], [1.665, 4.692, 6.754], [1.767, 4.76, 8.673], [3.274, 3.747, 9.305], [3.221, 3.718, 6.05], [-0.034, 1.876, 11.985], [-0.042, 1.857, 13.836], [1.613, 0.942, 14.7], [1.594, 0.911, 11.53], [-1.658, 4.657, 12.022], [-1.752, 4.619, 13.918], [-0.04, 3.725, 14.765], [-0.127, 3.693, 11.479], [3.285, 1.914, 11.962], [3.252, 2.0, 13.917], [4.851, 0.959, 14.796], [4.908, 1.068, 11.209], [1.665, 4.708, 11.996], [1.71, 4.632, 14.11], [3.25, 3.738, 14.744], [3.384, 3.727, 11.207], [-0.0, 1.877, 17.302], [-0.0, 1.875, 19.472], [1.64, 0.912, 19.924], [1.608, 0.79, 16.53], [-0.0, 1.882, 22.343], [-0.0, 1.891, 24.262], [1.617, 0.918, 24.795], [1.627, 0.915, 21.837], [-1.603, 4.713, 17.23], [-1.49, 4.78, 19.165], [-0.0, 3.794, 19.86], [0.0, 3.888, 16.617], [-1.613, 4.683, 22.408], [-1.614, 4.678, 24.284], [-0.0, 3.768, 24.841], [-0.0, 3.772, 21.783], [3.25, 1.855, 17.247], [3.25, 1.725, 19.398], [4.86, 0.912, 19.924], [4.892, 0.79, 16.53], [3.25, 1.863, 22.404], [3.25, 1.876, 24.311], [4.883, 0.918, 24.795], [4.873, 0.915, 21.837], [1.603, 4.713, 17.23], [1.49, 4.78, 19.165], [3.25, 3.791, 19.839], [3.25, 3.904, 16.654], [1.613, 4.683, 22.408], [1.614, 4.678, 24.284], [3.25, 3.776, 24.836], [3.25, 3.753, 21.98], [-0.0, 1.877, 27.427], [-0.0, 1.875, 29.597], [1.64, 0.912, 30.048], [1.608, 0.79, 26.655], [-1.603, 4.713, 27.354], [-1.49, 4.78, 29.29], [-0.0, 3.794, 29.985], [0.0, 3.888, 26.742], [3.25, 1.855, 27.371], [3.25, 1.725, 29.522], [4.86, 0.912, 30.048], [4.892, 0.79, 26.655], [1.603, 4.713, 27.354], [1.49, 4.78, 29.29], [3.25, 3.791, 29.963], [3.25, 3.904, 26.778]]}, "superlattice_after_relaxing": {"cell_A": [[6.5, 0.0, 0.0], [-3.25, 5.629, 0.0], [0.0, 0.0, 31.237]], "symbols": ["Al", "N", "In", "N", "Al", "N", "In", "N", "Al", "N", "In", "N", "Ga", "N", "In", "N", "Ga", "N", "In", "N", "Al", "N", "Al", "N", "In", "N", "Ga", "N", "Al", "N", "Al", "N", "Al", "N", "In", "N", "Al", "N", "In", "N", "Ga", "N", "In", "N", "In", "N", "Ga", "N", "In", "N", "Al", "N", "Al", "N", "Al", "N", "Al", "N", "Al", "N", "Al", "N", "Al", "N", "In", "N", "Al", "N", "Al", "N", "Al", "N", "Al", "N", "In", "N", "Al", "N", "Al", "N", "In", "N", "Al", "N", "Al", "N", "Al", "N", "In", "N", "Al", "N", "Al", "N", "In", "N"], "positions_A": [[-0.019, 1.89, 1.211], [0.011, 1.903, 3.079], [1.617, 0.956, 4.005], [1.589, 0.888, 0.716], [0.015, 1.869, 6.733], [-0.093, 1.801, 8.568], [1.666, 0.955, 9.304], [1.656, 1.006, 6.18], [-1.628, 4.676, 1.342], [-1.696, 4.641, 3.233], [-0.014, 3.729, 4.086], [-0.144, 3.713, 0.629], [-1.631, 4.695, 6.669], [-1.745, 4.64, 8.565], [0.021, 3.769, 9.242], [0.075, 3.736, 6.239], [3.254, 1.877, 1.303], [3.257, 1.988, 3.25], [4.902, 0.993, 4.046], [4.893, 1.04, 0.648], [3.299, 1.91, 6.699], [3.396, 1.968, 8.589], [4.901, 0.972, 9.223], [4.905, 0.955, 6.196], [1.598, 4.68, 1.362], [1.726, 4.646, 3.459], [3.284, 3.745, 4.005], [3.372, 3.728, 0.793], [1.697, 4.71, 6.7], [1.792, 4.778, 8.615], [3.291, 3.756, 9.228], [3.25, 3.73, 6.02], [-0.03, 1.891, 11.872], [-0.047, 1.884, 13.718], [1.605, 0.928, 14.498], [1.605, 0.921, 11.452], [-1.653, 4.655, 11.901], [-1.764, 4.605, 13.777], [-0.055, 3.747, 14.63], [-0.121, 3.702, 11.374], [3.293, 1.93, 11.876], [3.255, 2.027, 13.842], [4.86, 0.944, 14.624], [4.908, 1.074, 11.14], [1.673, 4.703, 11.878], [1.711, 4.612, 13.986], [3.257, 3.772, 14.65], [3.39, 3.726, 11.117], [0.012, 1.862, 17.437], [-0.007, 1.863, 19.579], [1.629, 0.901, 20.018], [1.607, 0.774, 16.63], [-0.013, 1.874, 22.399], [-0.014, 1.884, 24.296], [1.604, 0.91, 24.819], [1.617, 0.904, 21.908], [-1.618, 4.704, 17.34], [-1.507, 4.771, 19.254], [-0.01, 3.785, 19.944], [-0.013, 3.879, 16.784], [-1.623, 4.672, 22.47], [-1.625, 4.667, 24.324], [-0.011, 3.761, 24.877], [-0.012, 3.765, 21.845], [3.226, 1.867, 17.36], [3.236, 1.714, 19.491], [4.85, 0.897, 20.006], [4.88, 0.792, 16.72], [3.241, 1.852, 22.466], [3.24, 1.869, 24.35], [4.872, 0.909, 24.832], [4.86, 0.904, 21.899], [1.603, 4.695, 17.339], [1.489, 4.759, 19.254], [3.243, 3.777, 19.939], [3.251, 3.897, 16.697], [1.6, 4.674, 22.467], [1.601, 4.67, 24.323], [3.237, 3.771, 24.874], [3.239, 3.743, 22.053], [-0.006, 1.871, 27.431], [-0.003, 1.871, 29.571], [1.629, 0.902, 30.043], [1.593, 0.783, 26.656], [-1.615, 4.71, 27.356], [-1.502, 4.783, 29.258], [-0.035, 3.787, 29.968], [-0.01, 3.883, 26.755], [3.231, 1.846, 27.371], [3.228, 1.717, 29.494], [4.848, 0.93, 30.014], [4.881, 0.782, 26.675], [1.588, 4.707, 27.376], [1.474, 4.777, 29.3], [3.252, 3.783, 29.93], [3.234, 3.898, 26.791]]}, "run_times": ["r²SCAN+rVV10 relaxation of the 32-atom cell in our DFT code, 2 runs (32 atoms): 15 to 28 s each on 16 vCPUs (Intel Xeon).", "HSE06 levels of the 32-atom cell in our DFT code, 2 runs (32 atoms): 20 to 63 s each on 16 vCPUs (Intel Xeon).", "r²SCAN+rVV10 relaxation of a random cell of 256 atoms in our DFT code, 18 runs (256 atoms): 107 to 489 s each on 32 vCPUs (AMD EPYC, Intel Xeon).", "HSE06 levels of a random cell of 256 atoms in our DFT code, 12 runs (256 atoms): 71 to 375 s each on 32 vCPUs (AMD EPYC, Intel Xeon).", "HSE06 levels of a random cell of 256 atoms in our DFT code, 6 runs (256 atoms): 13 to 23 s each on one H100."]}